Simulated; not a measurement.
{"formula": "Sr2CrSnO6", "space_group": "P4/mmm", "property": "band gap", "method": {"name": "HSE06, without phonons or spin–orbit coupling, but for the values that name the coupling", "program": "dft", "known_error": "In our tests on 44 magnetic insulators of 3d metals, HSE06 missed the measured gap, mostly an edge of absorption, by 0.7 eV on average, and was usually too wide."}, "notes": ["Whether the gap is direct is judged in the zone of the magnetic cell, which is twice as large as the crystal's primitive cell and folds its bands.", "That is with the moments along c, and is only an estimate, since a magnet's band edges may be other states in the two methods.", "The remaining notes are on the crystal's structure and ground state.", "r²SCAN+U can choose the wrong magnetic order, or give one to a crystal that really has none."], "structure": {"cell": {"a": 3.964, "c": 7.849}, "sites": [["Sr", "2g", 0, 0, 0.2323], ["Cr", "1c", 0.5, 0.5, 0], ["Sn", "1d", 0.5, 0.5, 0.5], ["O", "2e", 0, 0.5, 0.5], ["O", "2f", 0, 0.5, 0], ["O", "2h", 0.5, 0.5, 0.2366]], "relaxed_in": "r²SCAN+U (U = 1 eV on Cr)", "starting_structure": "a calculated one from the Alexandria database"}, "values": {"band_gap_eV": 2.39, "gap_type": "indirect, but nearly direct", "least_direct_gap_eV": 2.41, "band_gap_with_spin_orbit_eV": 2.39, "sizes_of_the_largest_moments_within_atomic_spheres_μB": {"Cr": 1.66}}, "ground_state": {"method": "r²SCAN+U", "program": "dft", "energy_above_hull_meV_per_atom": 65, "band_gap_eV": 0.68, "band_gap_with_spin_orbit_eV": 0.68, "magnetic_order": "antiferromagnetic"}, "notes_on_the_results": {"notes": ["Spin–orbit coupling doesn't change the gap in r²SCAN+U on this structure, and so is taken not to change HSE06's."]}, "run_times": {"this_property": ["HSE06 single point with band energies (20 atoms, 32 k-points, bands at 4 k-points, spin-polarised): 46 s on 16 vCPUs (AMD EPYC)."]}}